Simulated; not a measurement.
{"series": "Responses to fields and strains: HfO2 with n S on anion sites, in a cell of 32 formula units, stress-free", "what_changes": "the number n", "about": "These values are gathered from the members' own records, and the series may have further members that aren't given here. A pair of members is compared in the methods that have both. The methods disagree on it if two put it in opposite orders, each by more than any stated margin, and it's otherwise too close to tell if one is within that margin. Signs are counted likewise. A percentage is null where the mean size is within the margin. Agreement between methods doesn't show that they're right.", "quantities": [{"quantity": "the polar phase's mean static permittivity", "methods_and_checks": ["DFT, for one domain at 0 K, from structures that the learned potential PET-MAD proposed. Each functional has its own relaxations. Against measurements, the static permittivity of stress-free cells in r²SCAN+rVV10 had errors of −31 to +145% (8 values) in HfO2 and its alloys and −11 to +27% (6 values) in ZrO2 and its alloys."], "members": [{"member": "n = 0 (Hf32O64)", "r²SCAN+rVV10": 20.9, "r²SCAN": 21.6, "PBEsol": 22.3, "LDA": 21.1, "HSE06": 20.8}, {"member": "n = 1 (Hf32O63S)", "r²SCAN+rVV10": 21.4, "r²SCAN": 22.2, "PBEsol": 22.8, "LDA": 21.5, "HSE06": 21.3}, {"member": "n = 2 (Hf32O62S2)", "r²SCAN+rVV10": 21.9, "r²SCAN": 22.7, "PBEsol": 23.2, "LDA": 21.9, "HSE06": 21.7}, {"member": "n = 4 (Hf32O60S4)", "r²SCAN+rVV10": 24.4, "r²SCAN": 25.0, "PBEsol": 25.5, "LDA": 24.4, "HSE06": 23.8}], "agreement": {"margin": 0.2, "all methods": {"on_each_member's_sign": {"agree": 4, "disagree": 0}, "on_each_pair's_order": {"agree": 6, "disagree": 0}}, "r²SCAN against r²SCAN+rVV10": {"on_each_member's_sign": {"agree": 4, "disagree": 0}, "on_each_pair's_order": {"agree": 6, "disagree": 0}, "mean_difference": 0.725, "mean_absolute_difference_as_percent_of_the_mean_size": 3.3, "mean_absolute_difference_in_changes_between_members_as_percent_of_their_mean_size": 6.4}, "PBEsol against r²SCAN+rVV10": {"on_each_member's_sign": {"agree": 4, "disagree": 0}, "on_each_pair's_order": {"agree": 6, "disagree": 0}, "mean_difference": 1.3, "mean_absolute_difference_as_percent_of_the_mean_size": 5.9, "mean_absolute_difference_in_changes_between_members_as_percent_of_their_mean_size": 9.1}, "LDA against r²SCAN+rVV10": {"on_each_member's_sign": {"agree": 4, "disagree": 0}, "on_each_pair's_order": {"agree": 6, "disagree": 0}, "mean_difference": 0.075, "mean_absolute_difference_as_percent_of_the_mean_size": 0.3, "mean_absolute_difference_in_changes_between_members_as_percent_of_their_mean_size": 6.4}, "HSE06 against r²SCAN+rVV10": {"on_each_member's_sign": {"agree": 4, "disagree": 0}, "on_each_pair's_order": {"agree": 6, "disagree": 0}, "mean_difference": -0.25, "mean_absolute_difference_as_percent_of_the_mean_size": 1.1, "mean_absolute_difference_in_changes_between_members_as_percent_of_their_mean_size": 14.5}}}, {"quantity": "the polar phase's e33, in C/m²", "methods_and_checks": ["DFT, for one domain at 0 K, from structures that the learned potential PET-MAD proposed. Each functional has its own relaxations. Signs are for an axis along the polarisation, as counted from the fluorite structure. This quantity wasn't checked against measurements in HfO2 or ZrO2."], "members": [{"member": "n = 0 (Hf32O64)", "r²SCAN+rVV10": -1.4, "r²SCAN": -1.27, "PBEsol": -1.34, "LDA": -1.47, "HSE06": -1.3}, {"member": "n = 1 (Hf32O63S)", "r²SCAN+rVV10": -1.49, "r²SCAN": -1.39, "PBEsol": -1.42, "LDA": -1.54, "HSE06": -1.43}, {"member": "n = 2 (Hf32O62S2)", "r²SCAN+rVV10": -1.53, "r²SCAN": -1.41, "PBEsol": -1.45, "LDA": -1.59, "HSE06": -1.44}, {"member": "n = 4 (Hf32O60S4)", "r²SCAN+rVV10": -1.78, "r²SCAN": -1.64, "PBEsol": -1.68, "LDA": -1.94, "HSE06": -1.65}], "agreement": {"margin": 0.015, "all methods": {"on_each_member's_sign": {"agree": 4, "disagree": 0}, "on_each_pair's_order": {"agree": 5, "disagree": 0, "too_close_to_tell": 1}}, "r²SCAN against r²SCAN+rVV10": {"on_each_member's_sign": {"agree": 4, "disagree": 0}, "on_each_pair's_order": {"agree": 6, "disagree": 0}, "mean_difference": 0.123, "mean_absolute_difference_as_percent_of_the_mean_size": 7.9, "mean_absolute_difference_in_changes_between_members_as_percent_of_their_mean_size": 11.0}, "PBEsol against r²SCAN+rVV10": {"on_each_member's_sign": {"agree": 4, "disagree": 0}, "on_each_pair's_order": {"agree": 6, "disagree": 0}, "mean_difference": 0.0775, "mean_absolute_difference_as_percent_of_the_mean_size": 5.0, "mean_absolute_difference_in_changes_between_members_as_percent_of_their_mean_size": 11.0}, "LDA against r²SCAN+rVV10": {"on_each_member's_sign": {"agree": 4, "disagree": 0}, "on_each_pair's_order": {"agree": 6, "disagree": 0}, "mean_difference": -0.085, "mean_absolute_difference_as_percent_of_the_mean_size": 5.5, "mean_absolute_difference_in_changes_between_members_as_percent_of_their_mean_size": 28.8}, "HSE06 against r²SCAN+rVV10": {"on_each_member's_sign": {"agree": 4, "disagree": 0}, "on_each_pair's_order": {"agree": 5, "disagree": 0, "too_close_to_tell": 1}, "mean_difference": 0.095, "mean_absolute_difference_as_percent_of_the_mean_size": 6.1, "mean_absolute_difference_in_changes_between_members_as_percent_of_their_mean_size": 18.6}}}, {"quantity": "the polar phase's d33 with its plane clamped, in pm/V", "methods_and_checks": ["DFT, for one domain at 0 K, from structures that the learned potential PET-MAD proposed. Each functional has its own relaxations. Signs are for an axis along the polarisation, as counted from the fluorite structure. This quantity wasn't checked against measurements in HfO2 or ZrO2."], "members": [{"member": "n = 0 (Hf32O64)", "r²SCAN+rVV10": -3.42, "r²SCAN": -3.1, "PBEsol": -3.42, "LDA": -3.64, "HSE06": -3.11}, {"member": "n = 1 (Hf32O63S)", "r²SCAN+rVV10": -3.83, "r²SCAN": -3.55, "PBEsol": -3.81, "LDA": -3.99, "HSE06": -3.61}, {"member": "n = 2 (Hf32O62S2)", "r²SCAN+rVV10": -4.18, "r²SCAN": -3.81, "PBEsol": -4.1, "LDA": -4.37, "HSE06": -3.84}, {"member": "n = 4 (Hf32O60S4)", "r²SCAN+rVV10": -5.35, "r²SCAN": -4.87, "PBEsol": -5.33, "LDA": -6.15, "HSE06": -4.82}], "agreement": {"margin": 0.05, "all methods": {"on_each_member's_sign": {"agree": 4, "disagree": 0}, "on_each_pair's_order": {"agree": 6, "disagree": 0}}, "r²SCAN against r²SCAN+rVV10": {"on_each_member's_sign": {"agree": 4, "disagree": 0}, "on_each_pair's_order": {"agree": 6, "disagree": 0}, "mean_difference": 0.362, "mean_absolute_difference_as_percent_of_the_mean_size": 8.6, "mean_absolute_difference_in_changes_between_members_as_percent_of_their_mean_size": 10.6}, "PBEsol against r²SCAN+rVV10": {"on_each_member's_sign": {"agree": 4, "disagree": 0}, "on_each_pair's_order": {"agree": 6, "disagree": 0}, "mean_difference": 0.03, "mean_absolute_difference_as_percent_of_the_mean_size": 0.7, "mean_absolute_difference_in_changes_between_members_as_percent_of_their_mean_size": 3.9}, "LDA against r²SCAN+rVV10": {"on_each_member's_sign": {"agree": 4, "disagree": 0}, "on_each_pair's_order": {"agree": 6, "disagree": 0}, "mean_difference": -0.343, "mean_absolute_difference_as_percent_of_the_mean_size": 8.2, "mean_absolute_difference_in_changes_between_members_as_percent_of_their_mean_size": 31.8}, "HSE06 against r²SCAN+rVV10": {"on_each_member's_sign": {"agree": 4, "disagree": 0}, "on_each_pair's_order": {"agree": 6, "disagree": 0}, "mean_difference": 0.35, "mean_absolute_difference_as_percent_of_the_mean_size": 8.3, "mean_absolute_difference_in_changes_between_members_as_percent_of_their_mean_size": 15.6}}}, {"quantity": "the tetragonal phase's mean static permittivity", "methods_and_checks": ["DFT, for one domain at 0 K, from structures that the learned potential PET-MAD proposed. Each functional has its own relaxations. Against measurements, the static permittivity of stress-free cells in r²SCAN+rVV10 had errors of −31 to +145% (8 values) in HfO2 and its alloys and −11 to +27% (6 values) in ZrO2 and its alloys."], "members": [{"member": "n = 0 (Hf32O64)", "r²SCAN+rVV10": 79.6, "r²SCAN": 122.1, "PBEsol": 85.4, "LDA": 56.2, "HSE06": 81.3}, {"member": "n = 1 (Hf32O63S)", "note": "In every method the tetragonal cell has distorted with the cell's own period, and only 6 to 50% of the Hf and Zr that could have eight bonds keep them. That can halve its permittivity. In r²SCAN+rVV10 the tetragonal cell would deform if it were wholly free, so its permittivity is only that of a held cell. The other methods weren't tested for that.", "PBEsol": 25.6, "LDA": 30.8}, {"member": "n = 2 (Hf32O62S2)", "note": "In every method the tetragonal cell has distorted with the cell's own period, and only 28 to 31% of the Hf and Zr that could have eight bonds keep them. That can halve its permittivity.", "r²SCAN+rVV10": 28.5, "r²SCAN": 30.9, "PBEsol": 30.5, "LDA": 28.2, "HSE06": 30.4}, {"member": "n = 4 (Hf32O60S4)", "note": "In every method the tetragonal cell has distorted with the cell's own period, and only 25 to 31% of the Hf and Zr that could have eight bonds keep them. That can halve its permittivity. The tetragonal phase's ions don't respond linearly to fields of ±1 MV/cm in r²SCAN+rVV10, so its linear values may hold only for much smaller ones.", "r²SCAN+rVV10": 30.1, "r²SCAN": 30.0, "PBEsol": 38.3, "LDA": 29.7, "HSE06": 30.9}]}, {"quantity": "the monoclinic phase's mean static permittivity", "methods_and_checks": ["DFT, for one domain at 0 K, from structures that the learned potential PET-MAD proposed. Each functional has its own relaxations. Against measurements, the static permittivity of stress-free cells in r²SCAN+rVV10 had errors of −31 to +145% (8 values) in HfO2 and its alloys and −11 to +27% (6 values) in ZrO2 and its alloys."], "members": [{"member": "n = 0 (Hf32O64)", "r²SCAN+rVV10": 17.3, "r²SCAN": 17.6, "PBEsol": 18.2, "LDA": 17.5, "HSE06": 17.0}, {"member": "n = 1 (Hf32O63S)", "r²SCAN+rVV10": 17.9, "r²SCAN": 18.4, "PBEsol": 19.0, "LDA": 18.1, "HSE06": 17.6}, {"member": "n = 2 (Hf32O62S2)", "r²SCAN+rVV10": 18.4, "r²SCAN": 18.8, "PBEsol": 19.4, "LDA": 18.5, "HSE06": 18.0}, {"member": "n = 4 (Hf32O60S4)", "r²SCAN+rVV10": 19.4, "r²SCAN": 20.0, "PBEsol": 20.5, "LDA": 19.5, "HSE06": 19.2}], "agreement": {"margin": 0.2, "all methods": {"on_each_member's_sign": {"agree": 4, "disagree": 0}, "on_each_pair's_order": {"agree": 6, "disagree": 0}}, "r²SCAN against r²SCAN+rVV10": {"on_each_member's_sign": {"agree": 4, "disagree": 0}, "on_each_pair's_order": {"agree": 6, "disagree": 0}, "mean_difference": 0.45, "mean_absolute_difference_as_percent_of_the_mean_size": 2.5, "mean_absolute_difference_in_changes_between_members_as_percent_of_their_mean_size": 14.7}, "PBEsol against r²SCAN+rVV10": {"on_each_member's_sign": {"agree": 4, "disagree": 0}, "on_each_pair's_order": {"agree": 6, "disagree": 0}, "mean_difference": 1.03, "mean_absolute_difference_as_percent_of_the_mean_size": 5.6, "mean_absolute_difference_in_changes_between_members_as_percent_of_their_mean_size": 10.3}, "LDA against r²SCAN+rVV10": {"on_each_member's_sign": {"agree": 4, "disagree": 0}, "on_each_pair's_order": {"agree": 6, "disagree": 0}, "mean_difference": 0.15, "mean_absolute_difference_as_percent_of_the_mean_size": 0.8, "mean_absolute_difference_in_changes_between_members_as_percent_of_their_mean_size": 5.9}, "HSE06 against r²SCAN+rVV10": {"on_each_member's_sign": {"agree": 4, "disagree": 0}, "on_each_pair's_order": {"agree": 6, "disagree": 0}, "mean_difference": -0.3, "mean_absolute_difference_as_percent_of_the_mean_size": 1.6, "mean_absolute_difference_in_changes_between_members_as_percent_of_their_mean_size": 8.8}}}]}